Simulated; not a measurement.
{"formula": "Sc3P2", "space_group": "Pnma", "property": "electric field gradients and quadrupole couplings", "method": {"name": "r²SCAN", "program": "dft", "known_error": "In our tests on 74 crystals, 83 quadrupole couplings of various elements lay typically 10% from the measured ones, and within 25% four times in five, though small ones can be far off."}, "notes": ["The gradients are for atoms at rest. Vzz is the tensor's principal value of largest size. A coupling is the size of eQVzz/h, for the isotope's tabulated quadrupole moment Q (Stone, IAEA, INDC(NDS)-0833, 2021). A site's number counts its element's sites in the structure's order."], "caution": "Some of these results are doubtful; see the notes after them.", "structure": {"cell": {"a": 6.948, "b": 3.773, "c": 14.422}, "sites": [["Sc", "4c", 0.0082, 0.25, 0.1033], ["Sc", "4c", 0.1625, 0.25, 0.723], ["Sc", "4c", 0.3645, 0.25, 0.9316], ["P", "4c", 0.1273, 0.25, 0.2941], ["P", "4c", 0.2557, 0.25, 0.5421]], "relaxed_in": "r²SCAN", "starting_structure": "a calculated one from the Materials Project"}, "values": {"sites": {"Sc1": {"Vzz_1e21_V_per_m2": -2.11, "asymmetry": 0.84, "Vzz_axis": "along b", "isotope": "45Sc", "quadrupole_coupling_size_MHz": 11.2, "highest_NQR_line_MHz": 2.22}, "Sc2": {"Vzz_1e21_V_per_m2": -0.39, "asymmetry": 0.06, "Vzz_axis": "at 50° to its shortest bond (to P)", "isotope": "45Sc", "quadrupole_coupling_size_MHz": 2.1, "highest_NQR_line_MHz": 0.45}, "Sc3": {"Vzz_1e21_V_per_m2": -0.27, "asymmetry": 0.06, "Vzz_axis": "at 48° to its shortest bond (to P)", "isotope": "45Sc", "quadrupole_coupling_size_MHz": 1.44, "highest_NQR_line_MHz": 0.308}, "P1": {"Vzz_1e21_V_per_m2": 2.64, "asymmetry": 0.1}, "P2": {"Vzz_1e21_V_per_m2": -1.44, "asymmetry": 0.91}}}, "ground_state": {"method": "r²SCAN", "program": "dft", "energy_above_hull_meV_per_atom": 0, "magnetic_order": "none"}, "notes_on_the_results": {"notes": ["At P1 and P2, a coarser mesh of k-points may change the gradient by up to a quarter, or by 0.04 × 10²¹ V/m² where it is small.", "Where the asymmetry is near 1, Vzz's sign and axis say little."]}, "run_times": {"this_property": ["r²SCAN single point with electric field gradients, 2 runs (20 atoms): 14 s (252 k-points) and 19 s (504 k-points) on 16 vCPUs (AMD EPYC)."]}}